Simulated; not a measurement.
{"step": "SiHBr2* → SiBr2* + H*", "face": "tetragonal WSi₂(112)", "about": "Part of a network of reactions for the thermal atomic layer deposition of WSi2 on itself. The slab was cut from the crystal at rev-vdW-DF2's lattice (a = 3.226, c = 7.858 Å), and is 8.4 Å thick, with its lowest 57% of atoms held and Si outermost. In rev-vdW-DF2 it had the lowest surface energy of 19 endings of 9 low-index faces that aren't polar, each in its smallest cell, at chemical potentials midway between those of the film's equilibria with its two neighbouring solids. In rev-vdW-DF2's tests of this slab with Cl, CO and an adatom, a finer k-mesh than the energies' moved an energy of adsorption by up to 0.005 eV (0.3%), a wider cell (where the site was the same) by 0.04 eV (2.4%), and more held layers by 0.09 eV (5.5%), where the percentages are of those energies' mean size. Its outer atoms shift off their symmetric places, in patterns that lie within 0.02 eV a cell of one another. The film is taken to be this form of the crystal, though it may grow in another, or be amorphous.", "method": "Plane-wave PAW DFT in our DFT code. rev-vdW-DF2 made the structures and vibrations, from starts that learned potentials proposed, and r²SCAN+rVV10, optB88-vdW and RPBE are single points on those structures. optB88-vdW is close kin to rev-vdW-DF2, so their agreement shows little, and RPBE has no dispersion, so it binds large fragments too weakly. A star marks what is adsorbed. Each fragment is alone in its cell on a clean face, where a film that grows is crowded and rough. Energies are electronic, with no zero-point energy unless they say so. The slab is W24Si60, with its lowest 48 atoms held, in a cell of 1.24 nm² by 25 Å, with a dipole correction. Its k-mesh is 2×2 shifted for structures and 3×3 for energies, which are extrapolated from a Gaussian smearing of 0.2 eV. Each energy had a search for lower electronic states. rev-vdW-DF2's also tested for a magnet, and the other methods have spin only where it found one. Wavenumbers are with the slab held still, so by the reduced mass the stretch of a bond to one of its atoms is too low, by up to about half where that atom is much the lighter. Reactants and products are each at their lowest found, and apart, from runs that aren't among those timed here. Atoms count as bonded within 1.22 times the sum of their covalent radii plus 0.1 Å, and hollows of different stacking aren't told apart.", "search": "The learned potential PET-MAD began 18 scans and 40 guesses with the bonds half made, and refined the lowest, which it also tried at 24 other places. Another learned potential climbed from 32 copies of the lowest tops. DFT tried 3 of the lowest paths, and a lower one may exist. Moves between sites and conformers are taken to be faster than the step. One calculator jumped between all these structures, which is the likely cause of any warning on its trajectory's energy.", "known_errors": ["Against 15 barriers of small molecules on Ru, Rh, Ir and NiAl, derived from measurements (three are those of functionals that match molecular beams, one of them RPBE), the mean absolute error was 0.41 eV (46% of the mean size) in rev-vdW-DF2, 0.50 (55%) in r²SCAN+rVV10, 0.35 (39%) in optB88-vdW and 0.16 (18%) in RPBE. On average rev-vdW-DF2 put the 7 from the gas 0.56 eV (77%) too low, the 5 splittings on the surface 0.29 eV (31%) too low and the 3 recombinations 0.28 eV (22%) too high. In rev-vdW-DF2, 29 differences between them of over 0.2 eV (0.87 on average) were 58% off, and 86% had the right sign. So rev-vdW-DF2 missed our pass mark (0.2 eV and 25%, with differences under 50% off and 85% right in sign). RPBE met it. Trends between faces are barely tested. No measured case had a halogen, a precursor or a large ligand, or was on Mo or a silicide.", "A random 162 steps were searched again on PET-MAD alone, about three times as hard and from another seed. In rev-vdW-DF2 its top was over 0.1 eV lower (about 14% of a typical barrier) in 24, and that much higher in 11. Only 10 of the lower ones were converged saddles that lead to the products, and those were at most 0.5 eV lower.", "As a test of the program alone, VASP made r²SCAN+rVV10 single points on the same structures for 1099 steps of smaller fragments without spin. Its barriers differed from our DFT code's by a mean 0.004 eV (0.6% of their mean size), and by at most 0.03."], "outcome": "The top is a saddle that was converged on DFT's forces, with a negative curvature along its mode. DFT relaxations from its two sides gave the structures before and after it. Those could stop at 0.05 eV/Å, so either may be a shelf and no true minimum.", "top_above_the_reactants_eV": {"rev-vdW-DF2": 0.5, "r²SCAN+rVV10": 0.59, "optB88-vdW": 0.57, "RPBE": 0.56, "range": "0.09 eV, 16% of their mean size (0.09 eV without RPBE)"}, "reaction_energy_eV": {"rev-vdW-DF2": -0.37, "r²SCAN+rVV10": -0.46, "optB88-vdW": -0.29, "RPBE": -0.19, "range": "0.27 eV, 82% of their mean size (0.17 eV without RPBE)", "signs": "agree"}, "rates": {"about": "By transition-state theory, at kT/h over the highest in free energy of the top and the two sides, with no tunnelling, diffusion or count of equivalent paths. Where two fragments meet, a constant is per site, and is to be multiplied by both coverages. The adsorbate's atoms vibrate harmonically on a rigid slab, with imaginary modes and those under 50 cm⁻¹ raised to that, which understates the entropy of what is loosely bound.", "°C": [200, 300, 400], "forward": {"rev-vdW-DF2_zero_point_change_to_the_top_eV": -0.06, "rev-vdW-DF2_prefactor_over_the_top_at_300_°C_per_s": "1.6e+12", "log10_rate_constant_per_s": {"rev-vdW-DF2": [7.5, 8.3, 8.9], "r²SCAN+rVV10": [6.5, 7.5, 8.2], "optB88-vdW": [6.8, 7.7, 8.4], "RPBE": [6.9, 7.8, 8.5], "range": [1.0, 0.8, 0.7], "range_without_RPBE": [1.0, 0.8, 0.7]}}, "backward": {"rev-vdW-DF2_zero_point_change_to_the_top_eV": -0.04, "rev-vdW-DF2_prefactor_over_the_top_at_300_°C_per_s": "2.5e+12", "log10_rate_constant_per_s": {"rev-vdW-DF2": [3.5, 5.1, 6.1], "r²SCAN+rVV10": [1.6, 3.5, 4.8], "optB88-vdW": [3.6, 5.2, 6.2], "RPBE": [4.8, 6.1, 7.1], "range": [3.2, 2.6, 2.3], "range_without_RPBE": [2.0, 1.7, 1.4]}}}, "in_rev-vdW-DF2": {"apart": {"SiHBr2*": "Si to 1 Si", "SiBr2*": "Si to 1 Si and 1 W", "H*": "H to 1 Si"}, "along_the_path": {"before": {"eV_against_the_top_on_the_structures_mesh": -0.49, "parting_Si2–H3_Å": 1.49, "bonded": "Si to 1 Si"}, "top": {"eV_against_the_top_on_the_structures_mesh": 0.0, "parting_Si2–H3_Å": 1.64, "bonded": "Si to 2 Si; H to 1 Si"}, "after": {"eV_against_the_top_on_the_structures_mesh": -0.65, "parting_Si2–H3_Å": 3.4, "bonded": "Si to 2 Si; H to 1 Si"}}, "at_the_top": {"bonds_to_the_slab_Å": {"Si2–Si(s)": [2.39, 2.75], "H3–Si(s)": [1.89]}, "own_bonds_Å": {"Br1–Si2": 2.25, "Si2–H3": 1.64, "Si2–Br4": 2.27}, "bader_charge_e": -0.33, "bader_charges_e": {"Br1": -0.64, "Si2": 1.48, "H3": -0.55, "Br4": -0.63}, "work_function_eV": {"clean": 4.63, "with_it": 4.96}, "largest_move_of_a_slab_atom_Å": 0.16, "wavenumbers_cm-1": "32i 20 43 59 79 112 233 365 418 752 871 1056", "structure_Å": "Br1 0.00 0.00 3.21; Si2 1.33 1.16 1.82; H3 2.48 0.04 1.52; Br4 2.72 2.56 2.95; Si(s) 0.63 -0.05 -0.55; Si(s) 0.13 2.39 0.15; Si(s) 3.30 -0.80 0.04"}}, "run_times": ["a search for a fragment's poses with the learned potential PET-MAD (88 atoms): 397 s on 16 vCPUs (Intel Xeon).", "a search for a step's saddles with the learned potential PET-MAD (88 atoms): 1,319 s on 16 vCPUs (AMD EPYC).", "rev-vdW-DF2 search for a saddle and its ends in our DFT code, with the learned potential PET-MAD choosing the steps, 2 runs (88 atoms): 1,382 to 2,620 s each on 16 vCPUs (Intel Xeon).", "rev-vdW-DF2 relaxation of a slab in our DFT code (84 atoms): 26 s on 16 vCPUs (AMD EPYC).", "rev-vdW-DF2 single point on a slab in our DFT code, with a search for lower electronic states, 3 runs (84 to 88 atoms): 16 to 331 s each on 16 vCPUs (AMD EPYC).", "r²SCAN+rVV10 single point on a slab in our DFT code, with a search for lower electronic states, 2 runs (84 to 88 atoms): 82 to 112 s each on 16 vCPUs (AMD EPYC).", "optB88-vdW single point on a slab in our DFT code, with a search for lower electronic states, 2 runs (84 to 88 atoms): 29 to 39 s each on 16 vCPUs (AMD EPYC).", "RPBE single point on a slab in our DFT code, with a search for lower electronic states, 2 runs (84 to 88 atoms): 19 to 60 s each on 16 vCPUs (AMD EPYC, Intel Xeon).", "searches for saddles and their ends with a learned potential, and not DFT (88 atoms): 24 s on one shared H100.", "rev-vdW-DF2 force constants of an adsorbate by finite differences in our DFT code (88 atoms): 279 s on 16 vCPUs (AMD EPYC)."]}